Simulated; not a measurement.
{"formula": "CaIn2As2", "space_group": "R-3m", "property": "Seebeck coefficient against doping and temperature", "of": {"carriers": "electrons"}, "method": {"name": "Boltzmann equation at a constant relaxation time, on HSE06's bands with spin–orbit coupling, as our own script fitted them to its levels and r²SCAN's", "program": "The DFT code and BoltzTraP2 26.3.1", "known_error": "In our tests on 16 doped crystals with gaps under 1 eV in r²SCAN, it missed 66 measured coefficients by 20 μV/K in the median, and nine in ten by under 70. Our checks add no k-points between the lines that a note describes, so a value can occasionally be off by several times what they show, above all where many bands cross near an edge, as in a supercell."}, "notes": ["Each mass is that of one parabolic band with as many electrons and the same conductivity or Seebeck coefficient. Those are of the electrons alone, and count the undoped crystal's own among them.", "The values without an axis are for grains of all orientations side by side.", "While one sign of carrier conducts, the coefficient depends on how the relaxation time changes with energy, and not on its length. The second set of values has scattering in proportion to the density of states, which in doped crystals missed measurements by more, nearly always falling short, and sometimes had the wrong sign.", "Doping only moves the Fermi level in the static crystal's bands, which is crude at 10²¹ per cm³. Phonon drag and polarons are left out, and whether the crystal can be so doped or so heated isn't calculated."], "caution": "Some of these results are doubtful; see the notes after them.", "structure": {"cell": {"a": 4.161, "c": 26.511}, "sites": [["Ca", "3a", 0, 0, 0], ["In", "6c", 0, 0, 0.4476], ["As", "6c", 0, 0, 0.265]], "relaxed_in": "r²SCAN+rVV10", "starting_structure": "a calculated one from the Alexandria database"}, "values": {"net_doping_per_cm3": [1e+18, 1e+19, 1e+20, 1e+21], "seebeck_coefficient_microvolt_per_K": {"300 K": [-159, -97, -59, null], "600 K": [-317, -196, -113, null], "900 K": [-264, -284, -166, null]}, "seebeck_coefficient_with_scattering_by_density_of_states_microvolt_per_K": {"300 K": [null, 31, -15, null], "600 K": [-193, -33, 9, null], "900 K": [-223, -101, 6, null]}, "seebeck_coefficient_by_axis_microvolt_per_K": {"a": {"300 K": [-163, -101, -60, null], "600 K": [-326, -202, -116, null], "900 K": [-369, -295, -173, null]}, "c": {"300 K": [null, -93, -59, null], "600 K": [-306, -189, -110, null], "900 K": [-157, -270, -155, null]}}, "conductivity_over_relaxation_time_1e18_per_ohm_m_s": {"300 K": [0.4, 2.6, 14, null], "600 K": [0.28, 2.1, 13, null], "900 K": [0.3, 1.6, 12, null]}, "conductivity_over_relaxation_time_by_axis_1e18_per_ohm_m_s": {"a": {"300 K": [0.31, 2.2, 12, null], "600 K": [0.22, 1.8, 12, null], "900 K": [0.22, 1.4, 11, null]}, "c": {"300 K": [null, 3.4, 18, null], "600 K": [0.38, 2.8, 17, null], "900 K": [0.44, 2.1, 15, null]}}, "undoped_seebeck_coefficient_microvolt_per_K": {"300 K": -234, "600 K": -103, "900 K": -52}, "undoped_seebeck_coefficient_with_scattering_by_density_of_states_microvolt_per_K": {"300 K": -705, "600 K": -347, "900 K": -200}, "undoped_seebeck_coefficient_by_axis_microvolt_per_K": {"a": {"300 K": -645, "600 K": -358, "900 K": -264}, "c": {"300 K": null, "600 K": null, "900 K": 92}}, "undoped_conductivity_over_relaxation_time_1e18_per_ohm_m_s": {"300 K": null, "600 K": 0.028, "900 K": 0.23}, "undoped_conductivity_over_relaxation_time_by_axis_1e18_per_ohm_m_s": {"a": {"300 K": 8e-05, "600 K": 0.017, "900 K": 0.14}, "c": {"300 K": null, "600 K": 0.05, "900 K": 0.4}}, "undoped_carriers_of_each_sign_per_cm3": {"300 K": 210000000000000.0, "600 K": 6e+16, "900 K": 6.9e+17}, "fermi_level_above_the_conduction_band_bottom_eV": {"300 K": [0.04, 0.17, 0.32, null], "600 K": [-0.03, 0.12, 0.3, null], "900 K": [-0.12, 0.04, 0.26, null]}, "conductivity_mass_in_electron_masses": {"300 K": [0.07, 0.11, 0.2, null], "600 K": [0.1, 0.13, 0.21, null], "900 K": [0.15, 0.17, 0.24, null]}, "seebeck_mass_in_electron_masses": {"300 K": [0.066, 0.16, 0.44, null], "600 K": [0.13, 0.22, 0.45, null], "900 K": [0.25, 0.31, 0.51, null]}, "highest_power_factor_over_relaxation_time_1e10_W_per_m_K2_s": {"300 K": 5.3, "600 K": 22, "900 K": 49}, "doping_at_that_power_factor_per_cm3": {"300 K": 6e+19, "600 K": 4e+20, "900 K": 5e+20}, "seebeck_coefficient_at_that_power_factor_microvolt_per_K": {"300 K": -76, "600 K": -74, "900 K": -104}, "with_a_coefficient_of_at_least_100_microvolt_per_K": {"highest_power_factor_over_relaxation_time_1e10_W_per_m_K2_s": {"300 K": 1.2, "600 K": 17}, "doping_at_that_power_factor_per_cm3": {"300 K": 4e+18, "600 K": 1e+20}, "seebeck_coefficient_at_that_power_factor_microvolt_per_K": {"300 K": -100, "600 K": -100}}, "gap_of_these_bands_eV": 0.44}, "ground_state": {"method": "r²SCAN+rVV10", "program": "dft", "energy_above_hull_meV_per_atom": 0, "magnetic_order": "none"}, "notes_on_the_results": {"notes": ["The bands are r²SCAN's, corrected by a fit to HSE06's own levels at 49 k-points. Near the edges the fit misses a point that is left out of it by about 2 meV, on average.", "The bands have a gap of 0.44 eV, against a gap of 0.30 eV in r²SCAN with spin–orbit coupling.", "Within 0.3 eV of their bottom, the conduction bands have minima at the zone-boundary point k = (0, 0, 1.5) (one valley) and at the zone-boundary point k = (0.5, 0, 0.5) (3 valleys, 0.19 eV higher). Here k is in the reciprocal axes of the conventional cell. Valleys with a barrier of under 15 meV between them count as one. Where two bands cross, the interpolation can make the crossing look like a valley.", "The sums count the calculated bands' states within 1.2 eV of the band edges, with BoltzTraP2's limit on the Fermi function's argument (fd._FD_XMAX) set to 60. For the second set, our script finds the mean squared velocity at each energy in bins of 0.005 meV, on up to eight randomly shifted k-meshes.", "BoltzTraP2 interpolated the bands from 959 k-points that symmetry leaves distinct, and misses further points near the edges by about 1 meV. The crystal's lattice planes lie up to 8.8 Å apart, so each k-point near a band edge was put on a line of 16 across the zone, at right angles to those planes. As a check, the sums were repeated with lines of half as many, and with a Fourier series that is smoother from one line to the next, each time with other random shifts. That changes the given tables of Seebeck coefficients and conductivities by 4% or less, with a coefficient's size taken as at least 86 μV/K and at most 500. Any that it changes by over 5%, or doesn't give, is null, as is an axis's coefficient wherever its conductivity is. So is any mass or power factor that rests on one, or itself changes by over 10%, or whose best doping isn't settled.", "The undoped crystal's own electrons and holes change the coefficient by 10 μV/K or more up to 10¹⁸ per cm³ at 900 K, and the second set's often at heavier doping and lower temperature too. Those values hang on the gap, and on giving electrons and holes the same relaxation time.", "The undoped values hang on the gap, and the coefficient above all on the assumption that electrons and holes have the same relaxation time. At 300 and 600 K they hold only for a perfect crystal, since a real one's defects can outnumber so few carriers.", "A Seebeck coefficient is also null where the Fermi level would lie over 0.5 eV beyond the gap, which wasn't calculated.", "The highest power factor is sought among the dopings of 10¹⁷ to 10²¹ per cm³ that give the coefficient the carriers' own sign, and leave the Fermi level within 0.5 eV of the gap. At 600 and 900 K it is still rising at one of those limits. At 300 and 600 K its coefficient is under 100 μV/K in size, so the carriers' own conduction of heat would leave a poor thermoelectric.", "The remaining notes are on the crystal's structure and ground state.", "In r²SCAN+rVV10, a gap as narrow as this crystal's is often half the real one, or less."]}, "run_times": {"this_property": ["r²SCAN single point, 2 runs (5 atoms): 6 s (100 k-points) and 8 s (392 k-points) on 4 vCPUs (AMD EPYC).", "r²SCAN single point with band energies, 3 runs (5 atoms, 242 k-points): from 5 s (bands at 3 k-points) to 10 s (bands at 104 k-points) on 4 vCPUs (AMD EPYC), summing to 21 s.", "r²SCAN+SOC single point with band energies, 3 runs (5 atoms, 196 k-points): from 10 s (bands at 48 k-points) to 14 s (bands at 62 k-points) on 16 vCPUs (Intel Xeon), summing to 35 s.", "r²SCAN+SOC single point with band energies, 5 runs (5 atoms, 196 k-points): from 15 s (bands at 5 k-points) to 22 s (bands at 8 k-points) on 4 vCPUs (Intel Xeon), summing to 93 s.", "Gaussian-process model of a hybrid's correction to the bands, 3 runs: 1 s each on 4 vCPUs (AMD EPYC), summing to 3 s.", "HSE06+SOC single point with band energies, 2 runs (5 atoms, 49 k-points, light settings): 49 s (bands at 18 k-points) and 56 s (bands at 23 k-points) on 16 vCPUs (AMD EPYC).", "r²SCAN+SOC single point with band energies, 5 runs (5 atoms, 196 k-points, bands at 162 k-points): 10 to 11 s each on 16 vCPUs (AMD EPYC), summing to 52 s.", "BoltzTraP2, band interpolation and Boltzmann transport, 3 runs (5 atoms, 5 bands): from 34 s to 60 s (both of those: 959 irreducible k-points) on 4 vCPUs (AMD EPYC), summing to 2.3 min.", "BoltzTraP2, band interpolation and search for valleys (5 atoms, 5 bands, 155 irreducible k-points): 14 s on 4 vCPUs (AMD EPYC).", "Together these used 70 vCPU-minutes."]}}